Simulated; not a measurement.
{"formula": "BiO(IO3)", "space_group": "Pca2_1", "property": "relaxed structure and ground state", "method": {"name": "r²SCANh", "program": "dft", "in_general": "The crystal is relaxed with density functional theory in a plane-wave PAW code, using r²SCANh, a hybrid of r²SCAN with a tenth of exact exchange, with spin. DFT starts from a learned potential's guess (PET-MAD or PET-OMat) where that lies near the starting structure, and from the starting structure too where the guess goes far. A few collinear magnetic orders are tried wherever a moment survives, and the relaxation keeps the starting symmetry unless such an order lowers it. All this is at 0 K, for perfectly ordered crystals, without zero-point energy, spin–orbit coupling, a Hubbard U or long-range dispersion forces. Here r²SCAN relaxes each crystal first and searches its magnetic orders. r²SCANh then relaxes it again on a coarser k-mesh, and its energy is corrected to the usual mesh by the change that r²SCAN shows between the two. That leaves an error of about 2 meV per atom in an insulator, and up to 20 in a metal. Where both functionals give a crystal no moments and a gap of over 0.15 eV, and r²SCAN shows that the coarser mesh displaces its structure, that is corrected in the same way.", "caveats": ["Spin–orbit coupling, which is left out, may narrow this gap. In our tests on 266 insulators with bismuth, pooled over methods from PBE and r²SCAN to hybrids and G₀W₀, it took 0.45 eV off the gap in the median, and up to 1.7."]}, "structure": {"cell": {"a": 5.651, "b": 11.117, "c": 5.732}, "sites": [["Bi", "4a", 0.023, 0.1093, 0], ["I", "4a", 0.0032, 0.3662, 0.4714], ["O", "4a", 0.1227, 0.2207, 0.3766], ["O", "4a", 0.1519, 0.7032, 0.2144], ["O", "4a", 0.2332, 0.0042, 0.7277], ["O", "4a", 0.2468, 0.4305, 0.1257]], "relaxed_in": "r²SCANh", "starting_structure": "a measured one from the Crystallography Open Database", "before_relaxation": {"space_group": "Pca2_1", "cell": {"a": 5.658, "b": 11.039, "c": 5.748}, "sites": [["Bi", "4a", 0.0209, 0.1104, 0], ["I", "4a", 0.0023, 0.3671, 0.4755], ["O", "4a", 0.1206, 0.2196, 0.3801], ["O", "4a", 0.152, 0.7021, 0.2179], ["O", "4a", 0.2336, 0.0032, 0.7279], ["O", "4a", 0.2474, 0.4328, 0.1276]]}}, "values": {"volume_Å3_per_atom": 15.0, "density_g_per_cm3": 7.38, "formation_energy_eV_per_atom": -0.74, "band_gap_eV": 3.66, "least_direct_gap_eV": 3.93, "magnetic_order": "none"}, "measured": ["Measured at an unlisted temperature: a = 5.658 Å, b = 11.039 Å and c = 5.748 Å (Nguyen et al., Journal of the American Chemical Society, 2011; COD 4106584). The relaxed volume is 0.3% larger. In the measured cell, the relaxed fractional coordinates put every atom within 0.03 Å of its measured place."], "notes_on_the_results": {"notes": ["Relaxed BiO(IO₃): space group Pca2_1, 24 atoms in the primitive cell, 15.00 Å³ per atom, 7.38 g/cm³", "Neighbours: Bi has 7 O at 2.23 to 2.83 Å [1 more O at 3.20 Å]. I has 3 O (1 at 1.81, 1 at 1.82 and 1 at 1.84 Å) [IO₃ trigonal pyramid]. O1 has 1 I at 1.84 Å and 2 Bi at 2.46 and 2.55 Å. O2 has 1 I at 1.82 Å and 1 Bi at 2.83 Å (I–O–Bi 126°). O3 has 4 Bi at 2.23 to 2.59 Å. O4 has 1 I at 1.81 Å. The shortest Bi–Bi distance is 3.73 Å.", "The strongest bonds, judged by their lengths, form layers, and the shortest contact between those is I–O at 2.81 Å.", "Formation energy: −0.740 eV per atom, from rhombohedral Bi (space group R-3m), solid I₂ (space group Cmce) and O₂ molecules.", "Magnetism: no moments.", "r²SCAN had relaxed the crystal to 15.07 Å³ per atom.", "Band gap (r²SCANh): 3.66 eV, indirect, from a point near k = (0.44, 0.5, 0) to the zone-boundary point k = (0, 0.5, 0). The least direct gap is 3.93 eV, at a point near k = (0.06, 0.5, 0). Spin–orbit coupling, which is left out, may narrow this gap. In our tests on 266 insulators with bismuth, pooled over methods from PBE and r²SCAN to hybrids and G₀W₀, it took 0.45 eV off the gap in the median, and up to 1.7. On this structure r²SCAN's gap is 2.96 eV, and its least direct gap is 3.23 eV. Here k is in the reciprocal axes of the conventional cell."]}, "run_times": {"this_calculation": ["r²SCAN single point, 2 runs (24 atoms): 13 s (18 k-points) and 30 s (24 k-points, spin-polarised) on 4 vCPUs (AMD EPYC).", "r²SCAN single point (24 atoms, 120 k-points): 12 s on 16 vCPUs (AMD EPYC).", "r²SCAN relaxation, 2 runs (24 atoms): 18 s (24 k-points, 11 steps) and 19 s (100 k-points, 2 steps) on 16 vCPUs.", "r²SCANh relaxation (24 atoms, 18 k-points, 9 steps): 73 s on 16 vCPUs (AMD EPYC).", "r²SCAN single point with band energies, 3 runs (24 atoms, 24 k-points): from 13 s (bands at 58 k-points) to 20 s (bands at 42 k-points) on 16 vCPUs, summing to 50 s.", "r²SCANh single point with band energies (24 atoms, 24 k-points, bands at 4 k-points): 62 s on 16 vCPUs (Intel Xeon).", "Together these used 65 vCPU-minutes."]}}